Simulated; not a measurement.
{"series": "CH3C(CH)C(CH)CH3* → CH3C(C)C(CH)CH3* + H*, on the clean faces of conductors", "what_changes": "the face", "about": "These values are gathered from the members' own records, and the series may have further members that aren't given here. A pair of members is compared in the methods that have both. The methods disagree on it if two put it in opposite orders, each by more than any stated margin, and it's otherwise too close to tell if one is within that margin. Signs are counted likewise. A percentage is null where the mean size is within the margin. Agreement between methods doesn't show that they're right.", "quantities": [{"quantity": "the reaction's energy, in eV", "methods_and_checks": ["Plane-wave PAW DFT. rev-vdW-DF2 made the structures and vibrations, from starts that learned potentials proposed, and r²SCAN+rVV10, optB88-vdW and RPBE are single points on those structures. optB88-vdW is close kin to rev-vdW-DF2, so their agreement shows little, and RPBE has no dispersion, so it binds large fragments too weakly. A star marks what is adsorbed. Each fragment is alone in its cell on a clean face, where a film that grows is crowded and rough. Energies are electronic, with no zero-point energy unless they say so. Against 9 binding energies of H, O and small molecules on Ru, Rh and Ir, derived from measurements, the mean absolute error was 0.33 eV (29% of the mean size) in rev-vdW-DF2, 0.49 (43%) in r²SCAN+rVV10, 0.33 (29%) in optB88-vdW and 0.29 (25%) in RPBE. In rev-vdW-DF2, all of them were too strong. RPBE's error is mostly that of NH₃ and two alkanes, which it binds too weakly or not at all. In rev-vdW-DF2, 7 differences between them of over 0.2 eV (0.61 on average) were 25% off, and 100% had the right sign. So rev-vdW-DF2 missed our pass mark (0.2 eV and 25%, with differences under 50% off and 85% right in sign). Trends between faces are barely tested. No measured case had a halogen, a precursor or a large ligand, or was on Mo or a compound."], "members": [{"member": "Ru(10-11)", "rev-vdW-DF2": -0.65, "r²SCAN+rVV10": -0.7, "optB88-vdW": -0.59, "RPBE": -0.66}, {"member": "RuAl(110)", "rev-vdW-DF2": -0.41, "r²SCAN+rVV10": -0.5, "optB88-vdW": -0.4, "RPBE": -0.43}], "agreement": {"margin": 0.05, "all methods but RPBE": {"on_each_member's_sign": {"agree": 2, "disagree": 0}, "on_each_pair's_order": {"agree": 1, "disagree": 0}}, "all methods": {"on_each_member's_sign": {"agree": 2, "disagree": 0}, "on_each_pair's_order": {"agree": 1, "disagree": 0}}, "r²SCAN+rVV10 against rev-vdW-DF2": {"on_each_member's_sign": {"agree": 2, "disagree": 0}, "on_each_pair's_order": {"agree": 1, "disagree": 0}, "mean_difference": -0.07, "mean_absolute_difference_as_percent_of_the_mean_size": 13.2, "mean_absolute_difference_in_changes_between_members_as_percent_of_their_mean_size": 16.7}, "optB88-vdW against rev-vdW-DF2": {"on_each_member's_sign": {"agree": 2, "disagree": 0}, "on_each_pair's_order": {"agree": 1, "disagree": 0}, "mean_difference": 0.035, "mean_absolute_difference_as_percent_of_the_mean_size": 6.6, "mean_absolute_difference_in_changes_between_members_as_percent_of_their_mean_size": 20.8}, "RPBE against rev-vdW-DF2": {"on_each_member's_sign": {"agree": 2, "disagree": 0}, "on_each_pair's_order": {"agree": 1, "disagree": 0}, "mean_difference": -0.015, "mean_absolute_difference_as_percent_of_the_mean_size": 2.8, "mean_absolute_difference_in_changes_between_members_as_percent_of_their_mean_size": 4.2}}}, {"quantity": "the barrier, as the rise from the reactants to the highest of them, the top and the products, in eV", "methods_and_checks": ["Plane-wave PAW DFT. rev-vdW-DF2 made the structures and vibrations, from starts that learned potentials proposed, and r²SCAN+rVV10, optB88-vdW and RPBE are single points on those structures. optB88-vdW is close kin to rev-vdW-DF2, so their agreement shows little, and RPBE has no dispersion, so it binds large fragments too weakly. A star marks what is adsorbed. Each fragment is alone in its cell on a clean face, where a film that grows is crowded and rough. Energies are electronic, with no zero-point energy unless they say so. Against 15 barriers of small molecules on Ru, Rh, Ir and NiAl, derived from measurements (three are those of functionals that match molecular beams, one of them RPBE), the mean absolute error was 0.41 eV (46% of the mean size) in rev-vdW-DF2, 0.50 (55%) in r²SCAN+rVV10, 0.35 (39%) in optB88-vdW and 0.16 (18%) in RPBE. On average rev-vdW-DF2 put the 7 from the gas 0.56 eV (77%) too low, the 5 splittings on the surface 0.29 eV (31%) too low and the 3 recombinations 0.28 eV (22%) too high. In rev-vdW-DF2, 29 differences between them of over 0.2 eV (0.87 on average) were 58% off, and 86% had the right sign. So rev-vdW-DF2 missed our pass mark (0.2 eV and 25%, with differences under 50% off and 85% right in sign). RPBE met it. Trends between faces are barely tested. No measured case had a halogen, a precursor or a large ligand, or was on Mo or a silicide."], "members": [{"member": "Ru(10-11)", "rev-vdW-DF2": 0.3, "r²SCAN+rVV10": 0.3, "optB88-vdW": 0.32, "RPBE": 0.29}, {"member": "RuAl(110)", "rev-vdW-DF2": 0.12, "r²SCAN+rVV10": 0.13, "optB88-vdW": 0.15, "RPBE": 0.13}], "agreement": {"margin": 0.05, "all methods but RPBE": {"on_each_member's_sign": {"agree": 2, "disagree": 0}, "on_each_pair's_order": {"agree": 1, "disagree": 0}}, "all methods": {"on_each_member's_sign": {"agree": 2, "disagree": 0}, "on_each_pair's_order": {"agree": 1, "disagree": 0}}, "r²SCAN+rVV10 against rev-vdW-DF2": {"on_each_member's_sign": {"agree": 2, "disagree": 0}, "on_each_pair's_order": {"agree": 1, "disagree": 0}, "mean_difference": 0.005, "mean_absolute_difference_as_percent_of_the_mean_size": 2.4, "mean_absolute_difference_in_changes_between_members_as_percent_of_their_mean_size": 5.6}, "optB88-vdW against rev-vdW-DF2": {"on_each_member's_sign": {"agree": 2, "disagree": 0}, "on_each_pair's_order": {"agree": 1, "disagree": 0}, "mean_difference": 0.025, "mean_absolute_difference_as_percent_of_the_mean_size": 11.9, "mean_absolute_difference_in_changes_between_members_as_percent_of_their_mean_size": 5.6}, "RPBE against rev-vdW-DF2": {"on_each_member's_sign": {"agree": 2, "disagree": 0}, "on_each_pair's_order": {"agree": 1, "disagree": 0}, "mean_difference": 0.0, "mean_absolute_difference_as_percent_of_the_mean_size": 4.8, "mean_absolute_difference_in_changes_between_members_as_percent_of_their_mean_size": 11.1}}}]}